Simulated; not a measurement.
{"material": "amorphous Ni₅₀B₃₅W₁₅", "nominal_atomic_percent": {"B": 35.0, "Ni": 50.0, "W": 15.0}, "how_its_cells_were_made": "The learned potential PET-MAD-S 1.6 cooled 6 melts of about 100 atoms (starting temperature 3500 to 4100 K) at 96 to 110 K/ps, with its pressure corrected to DFT's, to 45% of their starting temperature, and then to 300 K in a few ps. VASP, in r²SCAN at one k-point, without spin, then relaxed each glass's atoms and volume at 0 K. So fast a quench leaves more disorder than a real glass has, and the composition may really crystallise or unmix.", "cell": "Number 1 of 6. One cell's values scatter about the glass's.", "atoms_in_the_cell": {"B": 34, "Ni": 49, "W": 15}, "structure": {"method": "A learned potential's quench, relaxed in r²SCAN by VASP.", "cubic_cell_side_angstrom": 9.843, "positions_angstrom": {"B": [[8.62, 9.53, 1.11], [7.87, 9.13, 5.97], [0.49, 5.68, 7.65], [8.0, 4.41, 1.29], [2.83, 9.19, 2.07], [0.87, 2.45, 3.91], [6.59, 6.08, 4.07], [9.56, 7.32, 7.95], [5.06, 3.19, 8.88], [7.05, 6.07, 5.96], [1.22, 9.12, 5.73], [6.28, 4.86, 1.3], [2.2, 2.39, 4.99], [9.26, 4.29, 8.05], [0.73, 1.0, 8.04], [8.59, 0.91, 5.96], [8.36, 8.99, 2.75], [2.31, 5.42, 6.99], [4.15, 5.5, 6.35], [5.67, 1.14, 2.11], [7.34, 9.69, 9.58], [4.9, 8.73, 5.95], [0.78, 5.69, 4.39], [3.5, 3.32, 1.94], [1.76, 6.76, 0.7], [3.36, 6.21, 1.23], [5.64, 7.35, 3.13], [4.87, 6.61, 9.0], [7.43, 2.1, 6.26], [4.05, 2.0, 7.93], [9.7, 6.55, 3.18], [6.57, 2.92, 4.97], [3.28, 0.75, 8.94], [8.29, 2.73, 2.4]], "Ni": [[6.87, 6.08, 9.63], [1.37, 4.1, 8.53], [2.13, 4.56, 0.93], [4.52, 4.98, 2.67], [4.06, 7.32, 7.3], [3.05, 8.47, 5.39], [8.87, 7.38, 5.93], [5.97, 0.54, 5.71], [7.76, 4.09, 6.42], [7.3, 0.41, 7.65], [6.99, 4.07, 3.15], [7.07, 8.34, 4.27], [9.18, 2.39, 7.5], [5.61, 4.65, 5.14], [4.56, 9.76, 7.59], [8.2, 5.98, 7.72], [6.56, 7.9, 6.75], [9.29, 9.49, 4.49], [2.7, 5.98, 5.06], [1.05, 8.05, 9.2], [1.07, 7.67, 4.36], [3.47, 3.67, 5.71], [9.08, 0.73, 9.27], [5.6, 2.69, 6.91], [1.73, 6.09, 2.61], [2.74, 6.15, 8.93], [3.57, 7.46, 2.88], [1.44, 7.28, 6.88], [5.25, 6.86, 1.22], [5.78, 5.43, 7.53], [3.76, 1.09, 1.69], [2.17, 2.21, 7.45], [1.71, 2.43, 1.98], [0.73, 1.25, 5.87], [3.68, 4.18, 7.88], [2.15, 9.53, 7.61], [3.16, 2.65, 9.77], [2.4, 3.95, 3.63], [7.53, 1.52, 1.08], [5.92, 8.32, 9.02], [5.43, 3.0, 1.39], [8.49, 5.52, 4.55], [3.53, 1.1, 5.71], [8.78, 2.72, 4.6], [8.45, 8.01, 9.57], [4.62, 4.85, 0.11], [9.58, 9.25, 7.2], [9.58, 1.15, 2.47], [5.01, 6.97, 5.0]], "W": [[4.67, 2.42, 3.85], [4.66, 9.54, 3.7], [9.64, 5.77, 0.17], [7.75, 6.55, 2.2], [1.92, 0.38, 3.71], [3.47, 8.5, 0.12], [5.5, 1.12, 9.5], [0.77, 4.12, 5.89], [6.44, 8.98, 1.65], [7.19, 1.12, 3.67], [1.52, 0.5, 0.42], [7.23, 3.6, 9.15], [0.56, 8.38, 1.96], [9.81, 4.24, 2.74], [9.61, 3.03, 0.33]]}}, "density": {"method": "The volume that VASP's r²SCAN gave after the learned potential's quench.", "known_error": "Against 31 measured amorphous metals it was 3% high on average, and its root-mean-square error in a change was 9%.", "g_per_cm3": 10.4}, "resistivity": {"method": "Calculated by the Kubo–Greenwood formula, in r²SCAN without spin, by our plane-wave PAW DFT code, at 500 eV on a shifted 3×3×3 mesh. The formula's delta function is broadened to a half-width of 0.1 eV at 1/e of its height. The conductivity is averaged over the axes. The structure is VASP's relaxed one, with no thermal motion, so the temperature enters only by the Fermi function. Spin–orbit coupling, localisation beyond the cell, and a real sample's impurities, voids and surfaces are left out.", "known_error": "It narrowly missed our bar on 93 measured amorphous metals with under 40% of Mn, Fe and Co. It was about 10% low on average, and the root-mean-square error of the logarithm was 26% (32% among films), against 53% for one constant. By a split made afterwards, the 71 that are based on transition metals give 21% against 28%, with 83% of clearly different pairs in the right order, where our bar is 85%. All ten that measure over 300 µΩ cm came out at 0.4 to 0.7 of that. Only one of the 93 held nitrogen, and none was a boride or phosphide of an early transition metal.", "at_300_k_microohm_cm": 164.0, "at_other_broadenings_microohm_cm": {"0.05 eV": 178.0, "0.2 eV": 166.0, "0.4 eV": 160.0}, "notes_on_the_results": {"cautions": ["Among the checked alloys that were calculated at 100 to 200 µΩ cm, one constant did as well as this method (22%), so a small difference from another such alloy may not be real."]}}, "density_of_states": {"method": "Our sums over the same levels, in r²SCAN without spin, by our plane-wave PAW DFT code, each broadened by exp(−x²/s²) with s = 0.15 eV, and counting both spins.", "known_error": "It wasn't checked against measurements. A measured Sommerfeld coefficient is larger than the bare one, by the electrons' coupling to vibrations and spins.", "at_the_fermi_level_per_ev_and_atom": 0.51}, "run_times": ["r²SCAN ground state and Kubo–Greenwood sums in our DFT code (98 atoms): 110 s on 16 vCPUs (AMD EPYC)."]}